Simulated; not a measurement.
{"formula": "YRhAl4Ge2", "space_group": "R-3m", "property": "relaxed structure and formation energy", "method": {"name": "r²SCAN", "program": "dft", "known_error": "On alloys and other crystals with few anions or none in our tests, it missed measured formation enthalpies by 0.05 eV per atom and volumes by 1.5% on average. Its competing phases and elements may have used any of our builds. Put on one zero, their energies agreed within 0.13 meV per atom in nine of ten, but about one magnetic run in fifty ended in another state."}, "notes": ["A learned potential took the relaxation's first steps, and DFT finished it. No distortion of lower symmetry was looked for, except any that an order of spins or orbitals brings, so the crystal may be unstable against one.", "The hull is built from a list of measured and predicted phases of these elements, in the same method. Most of those were relaxed by a learned potential and then loosely by DFT, which in a few left the potential's cell as it was.", "In our tests the cohesive energies of 22 transition metals missed by 0.4 eV per atom on average, and a compound carries its elements' errors in proportion.", "The states at the Fermi level are averaged over about 0.1 eV.", "A label such as Al1 counts that element's sites, in the structure's order.", "The formation energy is relative to hcp Y (ferromagnetic in r²SCAN, unlike the real metal; the moments lower that metal by about 40 meV per Y atom), fcc Rh, fcc Al and diamond Ge.", "Our list of phases has no other structure of this formula, so none was compared."], "structure": {"cell": {"a": 4.093, "c": 31.622}, "sites": [["Y", "3a", 0, 0, 0], ["Rh", "3b", 0, 0, 0.5], ["Al", "6c", 0, 0, 0.1929], ["Al", "6c", 0, 0, 0.4207], ["Ge", "6c", 0, 0, 0.2778]], "relaxed_in": "r²SCAN", "before_relaxation": {"source": "a guess, made by putting other elements into another crystal's structure, and relaxing or resizing it with learned potentials", "space_group": "R-3m", "cell": {"a": 4.12, "c": 31.533}, "sites": [["Y", "3a", 0, 0, 0], ["Rh", "3b", 0, 0, 0.5], ["Al", "6c", 0, 0, 0.192], ["Al", "6c", 0, 0, 0.4204], ["Ge", "6c", 0, 0, 0.2779]]}}, "values": {"formation_energy_eV_per_atom": -0.665, "energy_above_hull_meV_per_atom": 0, "cohesive_energy_eV_per_atom": 4.63, "band_gap_eV": 0.0, "states_at_fermi_level_per_eV_per_atom": 0.22, "unenhanced_sommerfeld_coefficient_mJ_per_K2_per_mol_of_atoms": 0.53, "density_g_per_cm3": 4.83, "volume_Å3_per_atom": 19.11, "magnetic_order": "none", "dimensions_of_bonding": 3, "is_polar": false, "nearest_neighbours_Å": {"Rh–Al": 2.5, "Al–Ge": 2.57, "Y–Ge": 2.94}, "neighbours": {"Y": "6 Ge at 2.94 Å [octahedron]", "Rh": "8 Al (6 at 2.50 and 2 at 2.51 Å) [cube]", "Al1": "3 Rh at 2.50 Å, 1 Ge at 2.68 Å and 6 Al (3 at 2.89 and 3 at 2.90 Å)", "Al2": "1 Rh at 2.51 Å, 3 Ge at 2.57 Å and 3 Al at 2.90 Å", "Ge": "4 Al (3 at 2.57 and 1 at 2.68 Å) and 3 Y at 2.94 Å"}, "shortest_distances_of_other_pairs_Å": {"Y–Al": 3.63}, "lowest_mixture_of_other_formulas": [{"formula": "YAl2Ge2", "space_group": "P-3m1", "share_of_atoms": 0.375, "formation_energy_eV_per_atom": -0.485, "structure_is_from": "the Materials Project"}, {"formula": "Rh2Al5", "space_group": "P6_3/mmc", "share_of_atoms": 0.35, "formation_energy_eV_per_atom": -0.797, "structure_is_from": "the Materials Project"}, {"formula": "Y2RhAl4Ge2", "space_group": "I4/mmm", "share_of_atoms": 0.225, "formation_energy_eV_per_atom": -0.831, "structure_is_by_analogy": true}, {"formula": "Ge", "share_of_atoms": 0.05}], "energy_above_that_mixture_meV_per_atom": -17}, "notes_on_the_results": {"notes": ["The relaxed crystal is itself among the listed phases, one built by analogy with a form of ErAuAl₄Ge₂.", "No moments survive from a start with parallel spins."]}, "run_times": {"relaxation_and_ground_state": ["The learned potential PET-MAD, first guess at the structure, which DFT may not use (8 atoms): 17 s on 4 vCPUs (AMD EPYC).", "r²SCAN single point, 4 runs (8 atoms): from 8 s (338 k-points, light settings) to 13 s (722 k-points) on 4 vCPUs (Intel Xeon), summing to 42 s.", "r²SCAN relaxation (8 atoms, 338 k-points, 6 steps): 7 s on 16 vCPUs (AMD EPYC).", "r²SCAN single point with band energies (8 atoms, 392 k-points, bands at 180 k-points): 7 s on 16 vCPUs (AMD EPYC).", "Together these used 7.7 vCPU-minutes."]}}